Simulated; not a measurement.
{"formula": "Gd2OSe2", "space_group": "Pnma", "property": "lattice thermal conductivity", "of": {"temperature_K": 300}, "method": {"name": "the phonons' Boltzmann equation with three-phonon, four-phonon and isotope scattering but none by spins, and wave-like tunnelling between branches, on forces from r²SCAN", "program": "The DFT code, phono3py 4.13 and FourPhonon 1.3, with our own scripts for the force constants", "known_error": "In our test of r²SCAN near 300 K on 44 crystals that are bonded in three dimensions, it lay typically 13% above single crystals' measured values and 50% above polycrystals', and one in ten was off by a factor of 2. None of those was a metal or a magnet, or held hydrogen."}, "notes": ["The conductivity is a mean over directions, for the perfect lattice as it is at 0 K, whether or not that survives to this temperature.", "The force constants were fitted to the forces in 70 randomly displaced supercells, with Born charges found by perturbation theory with PBEsol, on the crystal as relaxed in that.", "The forces are those of the antiferromagnetic state that was calculated, at 0 K. Heat that the spins carry is left out, and so is their scattering of phonons. That scattering would lower the lattice's part, above all where the spins are disordered. In our test at 300 K, MnF₂, MnO and MnTe, and NiO and Fe₂O₃ with a U, came out at 0.7 to 1.4 times their measured conductivities, but Cr₂O₃ at 3.4 times.", "The strongest bonds set the cubic forces' share, which says little of a loosely held atom.", "The carriers' medians are weighted by the heat that each mode carries, and that of the free path needn't be the product of the other two. These medians follow whichever modes still carry the heat, so more scattering can raise them.", "The carriers' speed along a direction is only its part that way, and the figures that name no direction are of the mean.", "Branches are counted from the lowest at each wavevector.", "The phonons' mesh has 315 wavevectors, and a listed mode's share of the heat is that of all its equivalent wavevectors together. The modes nearest Γ also stand for the longer waves that the mesh misses, so their shares, and those of the lowest frequencies, depend on the mesh.", "Tunnelling between branches is in the conductivity, and is left out of the shares of the heat and of the medians.", "An element's sites are numbered in the order in which the structure lists them.", "The heat capacity and the diffusivity too are the vibrations' alone.", "Wavevectors q are in the reciprocal axes of the conventional cell.", "The remaining notes are on the crystal's structure and ground state.", "The gap in r²SCAN is typically 20 to 30% too narrow, by our tests.", "r²SCAN can choose the wrong magnetic order, or give one to a crystal that really has none."], "structure": {"cell": {"a": 16.209, "b": 3.962, "c": 7.074}, "sites": [["Gd", "4c", 0.0387, 0.25, 0.198], ["Gd", "4c", 0.1609, 0.25, 0.7593], ["O", "4c", 0.0304, 0.25, 0.8726], ["Se", "4c", 0.3196, 0.25, 0.5513], ["Se", "4c", 0.4012, 0.25, 0.0116]], "relaxed_in": "r²SCAN", "starting_structure": "a measured one from the Crystallography Open Database"}, "values": {"conductivity_W_per_m_K": 2.9, "conductivity_by_axis_W_per_m_K": {"a": 1.3, "b": 4.9, "c": 2.4}, "isotopically_pure_conductivity_W_per_m_K": 2.9, "conductivity_in_100_nm_grains_W_per_m_K": 2.1, "conductivity_by_axis_within_one_100_nm_grain_W_per_m_K": {"a": 0.82, "b": 3.7, "c": 1.7}, "frequency_below_which_heat_is_carried_in_100_nm_grains_cm-1": {"50%": 54, "90%": 156}, "percent_of_heat_by_the_lowest_three_branches_in_100_nm_grains": 34, "lattice_thermal_diffusivity_mm2_per_s": 1.7, "isochoric_heat_capacity_MJ_per_m3_K": 1.68, "heat_carriers": {"median_free_path_nm": 24, "median_speed_km_per_s": 1.9, "median_lifetime_ps": 12, "percent_of_heat_capacity_that_carries_half_the_heat": 1.3}, "heat_carriers_along_the_best_direction": {"median_speed_km_per_s": 1.6, "median_lifetime_ps": 8.3, "percent_of_heat_capacity_that_carries_half_the_heat": 1.6}, "heat_carriers_along_the_worst_direction": {"median_speed_km_per_s": 1.4, "median_lifetime_ps": 25, "percent_of_heat_capacity_that_carries_half_the_heat": 0.18}, "frequency_below_which_heat_is_carried_cm-1": {"50%": 41, "90%": 137}, "percent_of_heat_by_frequency_cm-1": {"0 to 20": 12, "20 to 40": 36, "40 to 60": 19, "60 to 80": 11, "80 to 100": 8, "100 to 120": 3, "120 to 140": 3, "140 to 160": 3, "160 to 180": 1, "180 to 200": 1, "over 200": 4}, "percent_of_heat_by_branch": {"1": 16, "2": 18, "3": 10, "4": 10, "5": 11, "6": 4, "7 to 60": 32}, "modes_that_carry_the_most_heat": [{"branch": 3, "at": "q = (0, 1/15, 0)", "equivalent_wavevectors": 2, "frequency_cm-1": 25, "speed_km_per_s": 4.3, "lifetime_ps": 51, "percent_of_heat": 3.1}, {"branch": 4, "at": "q = (0, 0, 1/7)", "equivalent_wavevectors": 2, "frequency_cm-1": 30, "speed_km_per_s": 4.3, "lifetime_ps": 38, "percent_of_heat": 3.0}, {"branch": 2, "at": "q = (1/3, 1/15, 1/7)", "equivalent_wavevectors": 8, "frequency_cm-1": 25, "speed_km_per_s": 2.4, "lifetime_ps": 39, "percent_of_heat": 2.8}, {"branch": 1, "at": "q = (1/3, 0, 0)", "equivalent_wavevectors": 2, "frequency_cm-1": 11, "speed_km_per_s": 1.6, "lifetime_ps": 240, "percent_of_heat": 2.6}, {"branch": 2, "at": "q = (0, 1/15, 1/7)", "equivalent_wavevectors": 4, "frequency_cm-1": 22, "speed_km_per_s": 2.5, "lifetime_ps": 56, "percent_of_heat": 2.4}, {"branch": 1, "at": "q = (0, 1/15, 0)", "equivalent_wavevectors": 2, "frequency_cm-1": 10, "speed_km_per_s": 2.0, "lifetime_ps": 170, "percent_of_heat": 2.1}, {"branch": 5, "at": "q = (1/3, 1/15, 0)", "equivalent_wavevectors": 4, "frequency_cm-1": 32, "speed_km_per_s": 3.4, "lifetime_ps": 26, "percent_of_heat": 2.1}, {"branch": 2, "at": "q = (1/3, 1/15, 0)", "equivalent_wavevectors": 4, "frequency_cm-1": 20, "speed_km_per_s": 2.2, "lifetime_ps": 51, "percent_of_heat": 1.7}], "heat_capacity_weighted_anharmonic_linewidth_percent_of_frequency": 1.5, "cubic_forces_at_classical_thermal_displacements_percent_of_harmonic": 16, "four_phonon_percent_of_heat_carrying_phonons_scattering": 5, "tunnelling_percent_of_conductivity": 5}, "ground_state": {"method": "r²SCAN", "program": "dft", "energy_above_hull_meV_per_atom": 0, "magnetic_order": "antiferromagnetic"}, "notes_on_the_results": {"notes": ["The conductivity would be 6% higher without four-phonon scattering, and 2% lower in the relaxation-time approximation.", "Our own correction for the longest sound waves, which phono3py's mesh samples poorly, gives 12% of the conductivity.", "The grains' walls are taken to scatter every phonon. The conductivity in grains includes 0.15 W/(m K) of tunnelling, which was calculated again with the walls' scattering added to the modes' widths. The values by axis within one grain include tunnelling.", "Tunnelling isn't calculated again for the mean values without four-phonon scattering and with one isotope of each element, but is held at 0.15 W/(m K).", "By the fitted force constants, the lowest optical mode at Γ is 24 cm⁻¹, moving the atoms mostly along b, with 69% of its kinetic energy on Gd (36% on Gd1 and 33% on Gd2) and 28% on Se (15% on Se2 and 13% on Se1); and the lowest mode of the waves that double the cell, at q = (1/2, 0, 0), is 16 cm⁻¹, moving the atoms mostly along b, with 66% of its kinetic energy on Gd (34% on Gd1 and 32% on Gd2) and 31% on Se (16% on Se2 and 15% on Se1). Under 40 cm⁻¹ the fit can be off by tens of cm⁻¹, and can hide a weak instability. A mode can be low because its atoms are heavy, so these shares needn't show which atom is held most loosely.", "A separate calculation of its harmonic spectrum, by frozen waves, found no imaginary mode at its own wavevectors.", "The remaining notes are on the crystal's structure and ground state.", "An estimate puts this formula's other structure higher. It rests on a stored DFT result in the DFT code's r²SCAN+rVV10, shifted by a fit to the scale of the DFT code's r²SCAN. Only the shift depends on a structure that a learned potential relaxed."]}, "run_times": {"this_property": ["Drawing of randomly displaced supercells: 2 s on 4 vCPUs (AMD EPYC).", "r²SCAN single point, 74 runs (spin-polarised): from 31 s (60 atoms, 4 k-points) to 5.3 min (100 atoms, 12 k-points) on 16 vCPUs, summing to 1.7 h.", "PBEsol single point (20 atoms, 24 k-points, spin-polarised): 32 s on 4 vCPUs (AMD EPYC).", "PBEsol single point (20 atoms, 100 k-points, spin-polarised): 25 s on 16 vCPUs (AMD EPYC).", "PBEsol relaxation (20 atoms, 24 k-points, spin-polarised, 6 steps): 20 s on 16 vCPUs (AMD EPYC).", "PBEsol single point with band energies, 2 runs (20 atoms, 100 k-points, spin-polarised): 27 s (bands at 5 k-points) and 52 s (bands at 68 k-points) on 16 vCPUs (AMD EPYC).", "PBEsol DFPT permittivity and Born charges with their ground state (20 atoms, 48 k-points, further k-points of its own for the field's response, spin-polarised): 4.7 min on 16 vCPUs (AMD EPYC).", "phono3py and FourPhonon, phonon Boltzmann transport with three-phonon scattering and randomly sampled four-phonon processes, after a fit of force constants to given forces (20 atoms, 315 three-phonon q-points): 3.1 min on 16 vCPUs (AMD EPYC).", "Together these used 29 vCPU-hours."]}}